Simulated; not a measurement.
{"material": "amorphous Zn₅₃Hf₁₇Sn₁₆In₁₄ oxide", "family": "amorphous oxide semiconductors", "design": {"base": "Zn", "second": "In", "second_percent": 14, "third": "Hf", "third_percent": 17, "fourth": "Sn", "fourth_percent": 16}, "nominal_atomic_percent": {"Hf": 7.08, "In": 5.83, "O": 58.33, "Sn": 6.67, "Zn": 22.08}, "method": "One cell of this glass, which learned potentials quenched from the melt and DFT then relaxed. One cell's values scatter about the glass's. Springs kept the hot anions from pairing. So fast a quench leaves more disorder than a real glass has, and the composition may really crystallise or unmix. VASP then calculated the cells in r²SCAN+rVV10 at one k-point, without spin. A cell counts as relaxed if no force is over 0.15 eV/Å. A learned potential proposes how the ions follow a strain or a field, and directions in which it slides are pinned. That can leave one cell's modulus a fifth too high. The moduli are Voigt's averages, an upper bound. Neighbours are counted within 1.32 times the cation's usual distance to its three nearest anions, and their means are over the cations. The mean bond length averages each kind of bond's median. The formation energy is from the elements' crystals and molecules, whose runs had their own cutoff and k-meshes, with no correction. The electrons' responses are plain r²SCAN's. ε∞ is from our DFT code, by perturbation theory on a 3×3×3 mesh, with the cells as VASP had relaxed them. The ions' part of κ is VASP's, with Born charges from a finite field at one k-point. The spectrum is VASP's, of independent electrons on a 3×3×3 mesh, with the empty bands raised by HSE06's shift. Tauc's line is fitted where α is 30,000 to 200,000 per cm, and no gap is given where it ends well below the cells' lowest transitions. The index is at 633 nm, from our DFT code's ε∞, with that spectrum's dispersion.", "check_against_measurements": {"summary": "Against measurements on dense films and bulk glasses of oxides and oxynitrides, this method's mean error, and its root-mean-square error in a change, were: density 1% low and 5% (45 cases); Young's modulus 18% low and 21% (29 cases); index 1% high and 3% (34 cases); dielectric constant κ 3% low and 37% (76 cases); Tauc gap 13% low and 23% (31 cases, and 1 with no value). Over amorphous materials of all sorts, they were 1% high and 2% for 50 bond lengths, and 1% high and 13% for 53 coordination numbers. No formation energy or thermal conductivity was compared. Those cases had ε∞ from VASP's finite field at one k-point, so the index and κ with our DFT code's ε∞ haven't been compared with measurements.", "properties": {"density": {"bar": "met", "least_change_taken_as_resolved": "12%"}, "Young's modulus": {"bar": "missed, with an error in a change of 21% (23% among films), against a bar of 11% and 64% for predicting no change", "least_change_taken_as_resolved": "26%"}, "refractive index": {"bar": "missed, with an error in a change of 4.1% among films, against a bar of 3.5% and 19% for predicting no change", "least_change_taken_as_resolved": "7%"}, "dielectric constant κ": {"bar": "missed, with an error in a change of 37% (45% among films), against a bar of 15% and 90% for predicting no change", "least_change_taken_as_resolved": "57%"}, "mean bond length": {"bar": "missed, with an error in a change of 2.7% among films, against a bar of 2% and 22% for predicting no change", "least_change_taken_as_resolved": "4%"}, "mean coordination number": {"bar": "missed, with an error in a change of 13% (15% among films), against a bar of 10% and 69% for predicting no change", "least_change_taken_as_resolved": "17%"}}}, "atoms_in_the_cell": {"Hf": 7, "In": 6, "O": 57, "Sn": 6, "Zn": 22}, "density_g_per_cm3": 6.995, "youngs_modulus_gpa": 116.318, "mean_coordination": 5.146, "mean_bond_length_angstrom": 2.061, "formation_energy_ev_per_atom": -2.111, "static_dielectric_constant": 16.375, "refractive_index": 2.114, "bulk_modulus_gpa": 125.798, "shear_modulus_gpa": 43.212, "electronic_dielectric_constant": 4.29, "hse06_gap_between_levels_at_gamma_ev": 2.858, "failures": [], "structure_from_the_learned_potential": {"cubic_cell_side_angstrom": 10.598, "positions_angstrom": {"Hf": [[7.966, 9.518, 9.664], [5.621, 4.25, 7.046], [0.157, 4.248, 9.402], [10.309, 1.277, 9.218], [1.865, 9.765, 8.152], [2.317, 2.373, 7.117], [3.345, 7.969, 1.646]], "In": [[7.71, 10.189, 4.196], [7.427, 4.574, 4.276], [5.426, 0.257, 1.925], [7.093, 7.75, 2.004], [2.944, 1.346, 10.474], [8.081, 1.76, 6.761]], "O": [[8.874, 3.302, 5.323], [3.651, 3.967, 7.115], [3.034, 4.724, 3.967], [0.813, 0.798, 7.361], [9.279, 8.153, 10.481], [10.228, 1.26, 2.53], [9.454, 2.88, 8.188], [1.636, 2.093, 5.084], [3.205, 7.974, 3.768], [9.115, 0.378, 5.505], [6.482, 2.693, 7.863], [8.945, 0.444, 0.041], [3.801, 9.102, 8.399], [3.344, 0.954, 8.398], [2.476, 6.817, 6.48], [1.231, 8.628, 1.592], [8.041, 3.74, 2.282], [10.193, 2.787, 0.231], [6.58, 9.23, 0.536], [1.461, 2.694, 9.036], [9.847, 5.771, 8.282], [4.835, 4.466, 10.259], [5.096, 7.015, 2.234], [2.907, 9.733, 6.126], [3.733, 9.903, 1.032], [5.397, 8.607, 6.37], [6.128, 10.467, 8.785], [8.248, 8.262, 5.556], [5.908, 3.562, 5.223], [8.916, 0.043, 8.168], [7.654, 7.916, 8.36], [5.821, 6.365, 4.997], [8.883, 8.974, 2.851], [7.107, 6.01, 0.296], [5.441, 6.202, 7.868], [6.047, 9.276, 3.32], [1.161, 9.988, 4.108], [0.905, 4.118, 6.588], [2.148, 6.238, 1.349], [0.255, 4.217, 3.039], [4.068, 7.466, 10.428], [7.22, 1.079, 2.695], [4.165, 1.307, 3.334], [0.553, 6.904, 4.326], [0.537, 8.665, 6.794], [4.938, 1.65, 0.404], [7.392, 2.714, 0.016], [8.207, 6.243, 3.161], [2.525, 3.018, 1.19], [6.483, 0.552, 5.833], [5.398, 4.088, 2.633], [1.248, 0.135, 9.915], [3.987, 1.452, 6.095], [10.111, 5.605, 0.36], [1.274, 8.093, 9.178], [7.567, 5.283, 6.576], [1.737, 5.418, 9.382]], "Sn": [[0.564, 7.349, 0.253], [6.376, 4.146, 0.934], [6.893, 7.195, 6.618], [4.836, 10.484, 7.121], [1.75, 8.312, 5.136], [8.608, 1.881, 1.462]], "Zn": [[2.852, 0.523, 4.55], [0.191, 3.427, 4.796], [9.407, 5.1, 2.059], [2.518, 4.983, 5.82], [6.109, 1.741, 9.497], [5.402, 1.816, 4.751], [4.994, 8.163, 4.474], [9.373, 4.487, 6.869], [2.987, 4.818, 0.133], [0.784, 2.696, 1.908], [0.32, 0.704, 5.281], [0.994, 6.678, 7.824], [1.535, 5.696, 3.132], [9.376, 7.523, 4.1], [4.849, 9.25, 10.041], [3.662, 3.136, 2.802], [5.403, 6.306, 9.848], [9.349, 9.359, 6.748], [3.999, 7.439, 7.456], [4.67, 5.676, 3.558], [8.519, 6.514, 9.566], [0.03, 9.91, 2.423]]}}, "structure_relaxed_by_dft": {"cubic_cell_side_angstrom": 10.589, "positions_angstrom": {"Hf": [[7.974, 9.501, 9.664], [5.62, 4.267, 7.044], [0.139, 4.237, 9.38], [10.307, 1.273, 9.219], [1.869, 9.762, 8.129], [2.324, 2.381, 7.114], [3.322, 7.969, 1.638]], "In": [[7.711, 10.177, 4.201], [7.404, 4.552, 4.252], [5.433, 0.249, 1.928], [7.085, 7.744, 2.003], [2.963, 1.318, 10.493], [8.082, 1.767, 6.762]], "O": [[8.859, 3.301, 5.312], [3.648, 3.973, 7.1], [3.032, 4.709, 3.965], [0.806, 0.81, 7.354], [9.289, 8.13, 10.464], [10.233, 1.246, 2.521], [9.445, 2.883, 8.182], [1.64, 2.097, 5.084], [3.201, 7.956, 3.756], [9.109, 0.38, 5.507], [6.474, 2.703, 7.856], [8.95, 0.432, 0.056], [3.802, 9.113, 8.395], [3.347, 0.976, 8.403], [2.476, 6.822, 6.46], [1.225, 8.584, 1.561], [8.037, 3.725, 2.28], [10.19, 2.777, 0.223], [6.577, 9.235, 0.544], [1.466, 2.713, 9.023], [9.83, 5.775, 8.267], [4.829, 4.449, 10.231], [5.091, 7.029, 2.225], [2.888, 9.729, 6.123], [3.714, 9.913, 1.032], [5.383, 8.606, 6.368], [6.139, 10.453, 8.786], [8.231, 8.261, 5.544], [5.9, 3.558, 5.224], [8.909, 0.042, 8.173], [7.649, 7.918, 8.346], [5.801, 6.35, 5.003], [8.867, 8.953, 2.841], [7.095, 5.993, 0.298], [5.429, 6.207, 7.871], [6.04, 9.276, 3.329], [1.162, 9.975, 4.08], [0.901, 4.129, 6.602], [2.167, 6.215, 1.365], [0.25, 4.206, 3.038], [4.049, 7.464, 10.414], [7.227, 1.073, 2.7], [4.17, 1.298, 3.331], [0.547, 6.886, 4.334], [0.53, 8.659, 6.767], [4.957, 1.662, 0.427], [7.405, 2.708, 0.003], [8.185, 6.231, 3.167], [2.536, 3.003, 1.192], [6.486, 0.554, 5.84], [5.4, 4.089, 2.631], [1.256, 0.139, 9.906], [3.982, 1.449, 6.102], [10.083, 5.572, 0.359], [1.269, 8.101, 9.134], [7.551, 5.284, 6.585], [1.699, 5.467, 9.418]], "Sn": [[0.597, 7.283, 0.203], [6.364, 4.121, 0.922], [6.878, 7.199, 6.612], [4.85, 10.483, 7.125], [1.746, 8.308, 5.116], [8.608, 1.878, 1.466]], "Zn": [[2.85, 0.524, 4.542], [0.19, 3.417, 4.796], [9.395, 5.103, 2.065], [2.516, 4.991, 5.815], [6.11, 1.736, 9.488], [5.397, 1.809, 4.758], [4.988, 8.158, 4.473], [9.357, 4.499, 6.848], [2.981, 4.793, 0.134], [0.793, 2.695, 1.903], [0.326, 0.689, 5.277], [0.963, 6.691, 7.77], [1.527, 5.683, 3.133], [9.369, 7.508, 4.096], [4.854, 9.239, 10.032], [3.658, 3.136, 2.816], [5.395, 6.305, 9.849], [9.33, 9.346, 6.754], [3.979, 7.435, 7.472], [4.651, 5.685, 3.542], [8.5, 6.501, 9.559], [0.028, 9.883, 2.387]]}}, "run_times": ["r²SCAN response to a field in our DFT code, 4 runs (98 to 103 atoms): 32 to 42 s each on one H100."]}